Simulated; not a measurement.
{"step": "CH2N* → CH2* + N*", "face": "Al₃Sc(111)", "about": "Part of a network of reactions for the thermal atomic layer deposition of Al3Sc on itself. The slab was cut from the crystal at rev-vdW-DF2's lattice (a = 4.094 Å), and is 7.3 Å thick, with its lowest 50% of atoms held and Al and Sc outermost. In rev-vdW-DF2 it had the lowest surface energy of 9 endings of 5 low-index faces that aren't polar, each in its smallest cell, at chemical potentials midway between those of the film's equilibria with its two neighbouring solids. In rev-vdW-DF2's tests of this slab with Cl, CO and an adatom, a finer k-mesh than the energies' moved an energy of adsorption by up to 0.03 eV (2.3%), a wider cell (where the site was the same) by 0.04 eV (2.8%), and more held layers by 0.11 eV (7.6%), where the percentages are of those energies' mean size.", "method": "Plane-wave PAW DFT in our DFT code. rev-vdW-DF2 made the structures and vibrations, from starts that learned potentials proposed, and r²SCAN+rVV10, optB88-vdW and RPBE are single points on those structures. optB88-vdW is close kin to rev-vdW-DF2, so their agreement shows little, and RPBE has no dispersion, so it binds large fragments too weakly. A star marks what is adsorbed. Each fragment is alone in its cell on a clean face, where a film that grows is crowded and rough. Energies are electronic, with no zero-point energy unless they say so. The slab is Al48Sc16, with its lowest 32 atoms held, in a cell of 1.16 nm² by 22.5 Å, with a dipole correction. Its k-mesh is 2×2 shifted for structures and 3×3 shifted for energies, which are extrapolated from a Gaussian smearing of 0.2 eV. Each energy had a search for lower electronic states. rev-vdW-DF2's also tested for a magnet, and the other methods have spin only where it found one. Wavenumbers are with the slab held still, so by the reduced mass the stretch of a bond to one of its atoms is too low, by up to about half where that atom is much the lighter. Reactants and products are each at their lowest found, and apart, from runs that aren't among those timed here. Atoms count as bonded within 1.22 times the sum of their covalent radii plus 0.1 Å, and hollows of different stacking aren't told apart.", "search": "The learned potential PET-MAD began 18 scans and 40 guesses with the bonds half made, and refined the lowest, which it also tried at 24 other places. Another learned potential climbed from 32 copies of the lowest tops. DFT tried 4 of the lowest paths, and a lower one may exist. Moves between sites and conformers are taken to be faster than the step. One calculator jumped between all these structures, which is the likely cause of any warning on its trajectory's energy.", "known_errors": ["Against 15 barriers of small molecules on Ru, Rh, Ir and NiAl, derived from measurements (three are those of functionals that match molecular beams, one of them RPBE), the mean absolute error was 0.41 eV (46% of the mean size) in rev-vdW-DF2, 0.50 (55%) in r²SCAN+rVV10, 0.35 (39%) in optB88-vdW and 0.16 (18%) in RPBE. On average rev-vdW-DF2 put the 7 from the gas 0.56 eV (77%) too low, the 5 splittings on the surface 0.29 eV (31%) too low and the 3 recombinations 0.28 eV (22%) too high. In rev-vdW-DF2, 29 differences between them of over 0.2 eV (0.87 on average) were 58% off, and 86% had the right sign. So rev-vdW-DF2 missed our pass mark (0.2 eV and 25%, with differences under 50% off and 85% right in sign). RPBE met it. Trends between faces are barely tested. No measured case had a halogen, a precursor or a large ligand, or was on Mo or a silicide.", "A random 162 steps were searched again on PET-MAD alone, about three times as hard and from another seed. In rev-vdW-DF2 its top was over 0.1 eV lower (about 14% of a typical barrier) in 24, and that much higher in 11. Only 10 of the lower ones were converged saddles that lead to the products, and those were at most 0.5 eV lower.", "As a test of the program alone, VASP made r²SCAN+rVV10 single points on the same structures for 1099 steps of smaller fragments without spin. Its barriers differed from our DFT code's by a mean 0.004 eV (0.6% of their mean size), and by at most 0.03."], "outcome": "The top is a saddle that was converged on DFT's forces, with a negative curvature along its mode. DFT relaxations from its two sides gave the structures before and after it. Those could stop at 0.05 eV/Å, so either may be a shelf and no true minimum.", "top_above_the_reactants_eV": {"rev-vdW-DF2": 1.14, "r²SCAN+rVV10": 1.18, "optB88-vdW": 1.06, "RPBE": 1.25, "range": "0.19 eV, 16% of their mean size (0.12 eV without RPBE)"}, "reaction_energy_eV": {"rev-vdW-DF2": -0.75, "r²SCAN+rVV10": -0.88, "optB88-vdW": -0.86, "RPBE": -0.61, "range": "0.27 eV, 35% of their mean size (0.13 eV without RPBE)", "signs": "agree"}, "rates": {"about": "By transition-state theory, at kT/h over the highest in free energy of the top and the two sides, with no tunnelling, diffusion or count of equivalent paths. Where two fragments meet, a constant is per site, and is to be multiplied by both coverages. The adsorbate's atoms vibrate harmonically on a rigid slab, with imaginary modes and those under 50 cm⁻¹ raised to that, which understates the entropy of what is loosely bound.", "°C": [200, 300, 400], "forward": {"rev-vdW-DF2_zero_point_change_to_the_top_eV": -0.09, "rev-vdW-DF2_prefactor_over_the_top_at_300_°C_per_s": "5.4e+12", "log10_rate_constant_per_s": {"rev-vdW-DF2": [1.6, 3.6, 5.0], "r²SCAN+rVV10": [1.1, 3.2, 4.6], "optB88-vdW": [2.4, 4.2, 5.5], "RPBE": [0.4, 2.6, 4.1], "range": [2.0, 1.6, 1.4], "range_without_RPBE": [1.3, 1.0, 0.9]}}, "backward": {"rev-vdW-DF2_zero_point_change_to_the_top_eV": -0.05, "rev-vdW-DF2_prefactor_over_the_top_at_300_°C_per_s": "1.9e+13", "log10_rate_constant_per_s": {"rev-vdW-DF2": [-6.4, -2.9, -0.4], "r²SCAN+rVV10": [-8.2, -4.4, -1.7], "optB88-vdW": [-6.7, -3.1, -0.6], "RPBE": [-6.1, -2.6, -0.2], "range": [2.1, 1.8, 1.5], "range_without_RPBE": [1.8, 1.5, 1.3]}}}, "in_rev-vdW-DF2": {"apart": {"CH2N*": "C to 1 Sc; N to 2 Al and 1 Sc", "CH2*": "C to 2 Al and 1 Sc; H to 1 Sc", "N*": "N to 2 Al and 1 Sc"}, "along_the_path": {"before": {"eV_against_the_top_on_the_structures_mesh": -1.05, "parting_C1–N4_Å": 1.44, "bonded": "C to 1 Al and 1 Sc; N to 2 Al and 1 Sc"}, "top": {"eV_against_the_top_on_the_structures_mesh": 0.0, "parting_C1–N4_Å": 2.21, "bonded": "C to 1 Al and 1 Sc; N to 2 Al and 1 Sc"}, "after": {"eV_against_the_top_on_the_structures_mesh": -1.74, "parting_C1–N4_Å": 3.29, "bonded": "C to 2 Al and 1 Sc; H to 1 Sc; N to 2 Al and 1 Sc"}}, "at_the_top": {"bonds_to_the_slab_Å": {"C1–Al(s)": [2.04], "C1–Sc(s)": [2.35], "N4–Al(s)": [1.84, 1.9], "N4–Sc(s)": [2.02]}, "own_bonds_Å": {"C1–H2": 1.11, "C1–H3": 1.1}, "bader_charge_e": -2.63, "bader_charges_e": {"C1": -0.84, "H2": 0.02, "H3": 0.05, "N4": -1.86}, "work_function_eV": {"clean": 4.43, "with_it": 4.36}, "d_band_centre_of_the_bonded_atoms_when_clean_eV": 1.95, "largest_move_of_a_slab_atom_Å": 0.28, "wavenumbers_cm-1": "353i 180 271 394 430 497 562 605 783 1314 2897 3032", "structure_Å": "C1 0.00 0.00 1.55; H2 0.60 0.73 2.13; H3 -0.39 -0.75 2.25; N4 1.51 -1.46 0.87; Sc(s) 1.59 0.29 -0.15; Al(s) -1.33 0.40 0.06; Al(s) 0.12 -2.40 0.12; Al(s) 3.16 -2.13 0.21"}}, "run_times": ["a search for a fragment's poses with the learned potential PET-MAD (68 atoms): 240 s on 16 vCPUs (AMD EPYC).", "a search for a step's saddles with the learned potential PET-MAD (68 atoms): 732 s on 16 vCPUs (Intel Xeon).", "rev-vdW-DF2 search for a saddle and its ends in our DFT code, with the learned potential PET-MAD choosing the steps, 2 runs (68 atoms): 293 to 381 s each on 16 vCPUs (AMD EPYC, Intel Xeon).", "rev-vdW-DF2 relaxation of a slab in our DFT code (64 atoms): 17 s on 16 vCPUs (AMD EPYC).", "rev-vdW-DF2 single point on a slab in our DFT code, with a search for lower electronic states, 3 runs (64 to 68 atoms): 12 to 119 s each on 16 vCPUs (AMD EPYC).", "r²SCAN+rVV10 single point on a slab in our DFT code, with a search for lower electronic states, 2 runs (64 to 68 atoms): 69 to 101 s each on 16 vCPUs (AMD EPYC).", "optB88-vdW single point on a slab in our DFT code, with a search for lower electronic states, 2 runs (64 to 68 atoms): 29 s each on 16 vCPUs (AMD EPYC).", "RPBE single point on a slab in our DFT code, with a search for lower electronic states, 2 runs (64 to 68 atoms): 25 to 34 s each on 16 vCPUs (AMD EPYC, Intel Xeon).", "searches for saddles and their ends with a learned potential, and not DFT (68 atoms): 18 s on one shared H100.", "rev-vdW-DF2 force constants of an adsorbate by finite differences in our DFT code (68 atoms): 287 s on 16 vCPUs (AMD EPYC)."]}